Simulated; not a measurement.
{"formula": "LaPdBi", "space_group": "P6_3/mmc", "property": "electric field gradients and quadrupole couplings", "method": {"name": "r²SCAN+rVV10", "program": "our DFT code", "known_error": "In our tests on 74 crystals, 83 quadrupole couplings of various elements lay typically 10% from the measured ones, and within 25% four times in five, though small ones can be far off."}, "notes": ["The gradients are for atoms at rest. Vzz is the tensor's principal value of largest size. A coupling is the size of eQVzz/h, for the isotope's tabulated quadrupole moment Q (Stone, IAEA, INDC(NDS)-0833, 2021, and for Bi arXiv:2503.19488). The gradients are calculated with harder PAW data than usual, which can change the gradients at elements other than Bi by about a tenth.", "Spin–orbit coupling is left out, which can move the gradients at and beside Bi. In our tests it moved some heavy elements' by next to nothing, and Bi's in Bi₂Se₃ by over half.", "The gradient at Pd is what is left of large parts that cancel. In our repeats of gradients over 0.3 × 10²¹ V/m² that passed our other checks, our DFT code's and VASP's sizes differed by over a quarter at 3 of 36 sites of Pd and 12 of 55 of Pt."], "caution": "Some of these results are doubtful; see the notes after them.", "values": {"sites": {"La": {"Vzz_1e21_V_per_m2": 1.05, "asymmetry": 0.0, "isotope": "139La", "quadrupole_coupling_size_MHz": 5.23, "highest_NQR_line_MHz": 1.12}, "Pd": {"Vzz_1e21_V_per_m2": 10.3, "asymmetry": 0.0, "isotope": "105Pd", "quadrupole_coupling_size_MHz": 165, "highest_NQR_line_MHz": 49.5}, "Bi": {"Vzz_1e21_V_per_m2": -21.3, "asymmetry": 0.0, "Vzz_axis": "along c", "isotope": "209Bi", "quadrupole_coupling_size_MHz": 218, "highest_NQR_line_MHz": 36.3}}}, "structure": {"cell": {"a": 4.723, "c": 8.166}, "sites": [["La", "2a", 0, 0, 0], ["Pd", "2c", "1/3", "2/3", 0.25], ["Bi", "2d", "1/3", "2/3", 0.75]], "relaxed_in": "r²SCAN+rVV10", "starting_structure": "a calculated one from the Open Quantum Materials Database"}, "ground_state": {"method": "r²SCAN+rVV10", "program": "our DFT code", "energy_above_hull_meV_per_atom": 63, "magnetic_order": "none"}, "notes_on_the_results": {"notes": ["By Löwdin's projections, Bi's p orbital along the axis of Vzz holds 1.34 electrons, and the two across it 1.22 each on average. These counts move charge from anions to cations, so they compare only between sites with like neighbours, and to about 0.03 electron. In our tests an imbalance of under 0.2 electron followed the gradient poorly.", "At La and Pd, a coarser mesh of k-points may change the gradient by up to a quarter, or by 0.04 × 10²¹ V/m² where it is small.", "The remaining notes are on the crystal's structure and ground state.", "The crystal lies 63 meV per atom above another structure of this formula, one from the Materials Project in space group F-43m.", "Spin–orbit coupling takes the ground state's density of states at the Fermi level from 0.12 to 0.15 per eV per atom."]}, "run_times": {"this_property": ["Our DFT code, r²SCAN+rVV10 single point with electric field gradients (6 atoms, 2,890 k-points, 800 eV cutoff): 59 s on 16 vCPUs (Intel Xeon).", "Our DFT code, r²SCAN+rVV10 single point with electric field gradients (6 atoms, 1,568 k-points, 800 eV cutoff): 3.6 min on 4 vCPUs (Intel Xeon).", "Our DFT code, r²SCAN+rVV10 single point (6 atoms, 726 k-points): 33 s on 4 vCPUs (Intel Xeon).", "Together these used 32 vCPU-minutes."]}}